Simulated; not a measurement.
{"formula": "KAlSi3O8", "space_group": "P-1", "property": "spin–orbit splittings at the band edges", "method": {"name": "r²SCAN with spin–orbit coupling", "program": "dft", "known_error": "In our tests on 11 semiconductors with no atom heavier than tellurium, r²SCAN's split-off energies were typically 5% under the measured ones (in Carrier and Wei, arXiv:cond-mat/0403409), while its gaps are usually too narrow, and its spin splittings have had only one test against measurement (Sakano et al., arXiv:1205.3005)."}, "notes": ["The bands, and so the gap, were made self-consistent with spin–orbit coupling, with no atom moved.", "The crystal has an inversion, which with time reversal keeps every level twofold, so no band's spins are split.", "Coordinates of k are in the reciprocal axes of the conventional cell.", "The remaining notes are on the crystal's structure and ground state.", "The gap in r²SCAN is typically 20 to 30% too narrow, by our tests."], "values": {"r²SCAN_gap_without_the_coupling_eV": 5.69, "r²SCAN_gap_with_the_coupling_eV": 5.69, "valence_top_at": "zone-boundary point k = (0.5, 0, −0.5)", "conduction_bottom_at": "Γ", "valence_spin_splitting_meV": 0, "valence_spin_splitting_coefficient_α_eV_Å": 0, "conduction_spin_splitting_meV": 0, "conduction_spin_splitting_coefficient_α_eV_Å": 0}, "structure": {"cell": {"a": 7.244, "b": 7.635, "c": 7.938, "alpha": 113.02, "beta": 104.31, "gamma": 103.66}, "sites": [["K", "2i", 0.135, 0.2891, 0.2728], ["Al", "2i", 0.2171, 0.823, 0.1981], ["Si", "2i", 0.2325, 0.1901, 0.8303], ["Si", "2i", 0.3398, 0.5905, 0.8313], ["Si", "2i", 0.3507, 0.8196, 0.5912], ["O", "2i", 0.0174, 0.144, 0.8558], ["O", "2i", 0.2204, 0.6742, 0.9687], ["O", "2i", 0.241, 0.9744, 0.6901], ["O", "2i", 0.2511, 0.715, 0.3547], ["O", "2i", 0.2703, 0.3421, 0.7342], ["O", "2i", 0.2848, 0.6292, 0.6407], ["O", "2i", 0.4048, 0.069, 0.314], ["O", "2i", 0.4119, 0.3016, 0.0508]], "relaxed_in": "r²SCAN", "starting_structure": "a calculated one from the Materials Project"}, "ground_state": {"method": "r²SCAN", "program": "dft", "energy_above_hull_meV_per_atom": 0, "magnetic_order": "none"}, "notes_on_the_results": {"notes": ["Without the coupling, neither edge is a threefold level that lies clear of the other bands, so no split-off energy is given."]}, "run_times": {"this_property": ["r²SCAN+SOC single point with band energies (26 atoms, 36 k-points, with a search for the band edges over many further k-points): 21 s on 16 vCPUs (AMD EPYC)."]}}